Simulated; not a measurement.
{"formula": "V3OF5", "space_group": "C2/m", "property": "dielectric response", "method": {"name": "PBEsol+U (U = 2.4 eV on V) perturbation theory, at 0 K, in its magnetic order and averaged over that order's domains", "program": "dft", "known_error": "In our tests of PBEsol on magnetic insulators, nearly all with a U, the electronic permittivity was typically 17% above the measured one (17 crystals, whose mean errors ran from 5 to 40%), and the static one typically 15% off, mostly too high, and at worst by about 43% (19, many measured at room temperature)."}, "notes": ["The indices and the reflectance, at normal incidence, hold well below the gap and above the vibrations, and the polarisability is by Clausius and Mossotti's relation. A single permittivity is a mean over directions, and the single index and the reflectance follow from the mean electronic permittivity. The principal indices are listed lowest first, and the birefringence is their spread.", "Tensors have x along a and y in the plane of a and b, and a Born tensor is that of the atom at its site's listed position, with a row for each direction of the field. An element's sites are numbered in the structure's order.", "The listed frequencies are harmonic, at Γ and transverse, with each degenerate set given once. Stability away from Γ wasn't calculated.", "The remaining notes are on the crystal's structure and ground state.", "In our tests on five chlorides and bromides, the gap in r²SCAN with a U was up to 1.5 eV too narrow. We have tested no fluoride, whose gap may be several eV too narrow.", "r²SCAN+U can choose the wrong magnetic order, or give one to a crystal that really has none."], "caution": "Some of these results are doubtful; see the notes after them.", "structure": {"cell": {"a": 9.179, "b": 6.804, "c": 7.313, "beta": 110.74}, "sites": [["V", "2a", 0, 0, 0], ["V", "2c", 0, 0, 0.5], ["V", "4i", 0.3153, 0, 0.3382], ["V", "4i", 0.3353, 0, 0.8309], ["O", "4i", 0.0964, 0, 0.2937], ["F", "4g", 0, 0.3013, 0], ["F", "4i", 0.2324, 0, 0.0368], ["F", "4i", 0.4457, 0, 0.6336], ["F", "8j", 0.1681, 0.1999, 0.663]], "relaxed_in": "r²SCAN+U (U = 1 eV on V)", "starting_structure": "a calculated one from the Alexandria database"}, "values": {"static_permittivity": 16.9, "electronic_permittivity": 10.1, "ionic_permittivity": 6.79, "refractive_index": 3.19, "principal_refractive_indices": [1.784, 2.836, 4.383], "birefringence": 2.599, "reflectance_below_the_gap": 0.273, "electronic_polarisability_Å3_per_formula_unit": 19.1, "static_permittivity_tensor": [[19.5, 0, 3.0], [0, 5.42, 0], [3.0, 0, 25.9]], "electronic_permittivity_tensor": [[9.17, 0, -3.36], [0, 3.18, 0], [-3.36, 0, 18.1]], "born_charges_e": [{"site": "V1", "mean": 0.23, "tensor": [[1.54, 0, -0.99], [0, 2.6, 0], [0.76, 0, -3.46]]}, {"site": "V2", "mean": 1.14, "tensor": [[0.9, 0, 4.0], [0, 2.07, 0], [2.69, 0, 0.46]]}, {"site": "V3", "mean": 1.81, "tensor": [[1.27, 0, 0.67], [0, 2.69, 0], [-0.55, 0, 1.48]]}, {"site": "V4", "mean": 1.97, "tensor": [[2.07, 0, -0.71], [0, 1.87, 0], [-0.14, 0, 1.96]]}, {"site": "O", "mean": 1.18, "tensor": [[1.83, 0, -0.42], [0, -0.86, 0], [0.47, 0, 2.57]]}, {"site": "F1", "mean": -0.8, "tensor": [[-0.52, 0, 0.11], [0, -1.68, 0], [-0.32, 0, -0.22]]}, {"site": "F2", "mean": -0.89, "tensor": [[-1.47, 0, 1.58], [0, -0.47, 0], [0.28, 0, -0.73]]}, {"site": "F3", "mean": -1.78, "tensor": [[-2.77, 0, -1.47], [0, -0.53, 0], [-0.61, 0, -2.04]]}, {"site": "F4", "mean": -1.09, "tensor": [[-0.81, -1.54, -0.63], [-0.12, -1.68, -0.03], [-0.43, -0.86, -0.77]]}], "infrared_active_frequencies_cm-1": [134, 135, 142, 152, 179, 180, 199, 214, 222, 236, 252, 284, 310, 333, 349, 352, 385, 392, 402, 411, 419, 427, 436, 451, 466, 502, 520], "permittivity_that_each_adds": [0.0, 1.2, 0.0, 1.42, 0.01, 0.13, 0.05, 0.27, 0.79, 0.15, 0.04, 0.28, 0.03, 0.02, 0.01, 0.71, 0.03, 0.06, 0.05, 0.17, 0.14, 0.04, 0.39, 0.52, 0.01, 0.26, 0.02], "other_optical_frequencies_cm-1": [65, 121, 139, 161, 175, 181, 191, 225, 251, 253, 279, 325, 326, 331, 350, 371, 381, 401, 425, 428, 454, 474, 503, 513], "highest_polar_longitudinal_frequency_cm-1": 564}, "ground_state": {"method": "r²SCAN+U", "program": "dft", "energy_above_hull_meV_per_atom": 31, "magnetic_order": "antiferromagnetic"}, "notes_on_the_results": {"notes": ["In r²SCAN+U the gap is under 0.3 eV, so the crystal was relaxed again in PBEsol+U, with a U of 2.4 eV on V. These results are for that crystal, and the structure that is given is the one from which it began. The new cell is 0.5% smaller, and its gap on the k-mesh is 0.31 eV.", "The k-mesh may be coarse for the vibrations. It wasn't refined further, since a small error in their forces would change the static permittivity by under 4%.", "The least direct gap is only 0.31 eV in PBEsol+U, whose gaps are usually too narrow, so the electronic permittivity and the figures that grow with it may be too large. In our tests r²SCAN's ε∞ was 7% above measurement in GaAs, but 29% in Cu₂O, whose band edge has d states.", "Of the 6.79 that the ions add to the mean permittivity, 1.42 comes from the vibration at 152 cm⁻¹ (kinetic energy 54% F and 45% V), 1.20 from that at 135 cm⁻¹ (54% F and 46% V) and 0.79 from that at 222 cm⁻¹ (49% V and 41% F). The polar vibrations' mean frequency, weighted by what each adds and taken over inverse squares, is 196 cm⁻¹.", "The lowest optical vibration's kinetic energy is 96% F, and the highest one's 65% O, 21% V and 14% F.", "With so narrow a gap the electronic permittivity can be far off.", "The structure's symmetry forbids piezoelectricity."]}, "run_times": {"this_property": ["PBEsol+U single point, 4 runs (36 atoms, spin-polarised): from 7 s (24 k-points) to 46 s (105 k-points) on 16 vCPUs, summing to 1.9 min.", "PBEsol+U search for the lowest filling of the orbitals (36 atoms, 8 k-points, spin-polarised, light settings): 61 s on 4 vCPUs (Intel Xeon).", "PBEsol+U relaxation (36 atoms, 60 k-points, spin-polarised, 5 steps): 29 s on 16 vCPUs (AMD EPYC).", "PBEsol+U single point with band energies, 2 runs (36 atoms, 105 k-points, spin-polarised): 77 s (bands at 37 k-points) and 4.2 min (bands at 188 k-points) on 16 vCPUs (Intel Xeon).", "PBEsol+U DFPT Γ-point phonons, permittivity and Born charges with their ground state (36 atoms, 105 k-points, further k-points of its own for the field's response, spin-polarised): 28 min on 16 vCPUs (AMD EPYC).", "Together these used 9.5 vCPU-hours."]}}